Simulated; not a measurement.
{"formula": "FeSi", "space_group": "P2_13", "property": "the elastic constants, and the bulk, shear and Young's moduli, in HSE06+D3", "method": {"name": "small strains in HSE06, starting from the crystal as relaxed in HSE06+D3", "program": "dft", "run_in": "HSE06+D3", "as_run": ["The DFT code strained the relaxed crystal in HSE06+D3. Its stresses aren't corrected for its coarse k-mesh, since r²SCAN may not hold this insulator's state."], "in_general": "The crystal is relaxed in HSE06, with D3 dispersion if its ground state is in HSE06+D3 or has layers, chains or molecules, and strained slightly along each independent direction, in its magnetic order. Each cell's atoms are relaxed on a coarse k-mesh, and r²SCAN's change of stress on a fine one corrects for that, except in magnetic, correlated or nearly gapless insulators. The moduli are Hill's means at 0 K. The DFT code relaxes the crystal and each strained cell's atoms, and gives the stresses. Our own scripts combine them and fit the constants."}, "notes": ["The DFT code strained the relaxed crystal in HSE06+D3. Its stresses aren't corrected for its coarse k-mesh, since r²SCAN may not hold this insulator's state."], "structure": {"cell": {"a": 4.427}, "sites": [["Fe", "4a", 0.1101, 0.1101, 0.1101], ["Si", "4a", 0.4037, 0.4037, 0.4037]], "relaxed_in": "HSE06+D3", "starting_structure": "a calculated one from the Materials Project"}, "values": {"bulk_modulus_in_HSE06+D3_in_GPa": 181, "shear_modulus_in_HSE06+D3_in_GPa": 145, "Young's_modulus_in_HSE06+D3_in_GPa": 343}, "notes_on_the_results": {"notes": ["Elastic constants in GPa (atoms relaxed under strains of about 1%, averaged over magnetic domains): C₁₁ = 362, C₁₂ = 90.8, C₄₄ = 152.", "A polycrystal, by Hill's mean: bulk modulus 181 GPa, shear modulus 145 GPa, Young's modulus 343 GPa, Poisson's ratio 0.18."]}, "run_times": {"this_calculation": ["HSE06+D3 relaxation in a fixed cell for the elastic constants, 9 runs (16 atoms, 64 k-points, spin-polarised): from 9.3 min (2 steps) to 63 min (6 steps) on 16 vCPUs, summing to 4.0 h."]}}